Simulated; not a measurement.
{"formula": "GeMoTe6", "space_group": "C2/m", "property": "relaxed structure and formation energy", "method": {"name": "r²SCAN+rVV10", "program": "dft", "known_error": "On layered crystals in our tests, it missed measured formation enthalpies by 0.08 eV per atom and volumes by 1.9% on average. Its competing phases and elements may have used any of our builds. Put on one zero, their energies agreed within 0.13 meV per atom in nine of ten, but about one magnetic run in fifty ended in another state."}, "notes": ["The values with spin–orbit coupling rest on a further run, with no atom moved and the spins started along c. All the others leave it out.", "The hull is built from a list of measured and predicted phases of these elements, in the same method. Most of those were relaxed by a learned potential and then loosely by DFT, which in a few left the potential's cell as it was.", "In our tests the cohesive energies of 22 transition metals missed by 0.4 eV per atom on average, and a compound carries its elements' errors in proportion.", "The states at the Fermi level are averaged over about 0.1 eV.", "A label such as Te1 counts that element's sites, in the structure's order.", "The formation energy is relative to diamond Ge, bcc Mo and trigonal Te.", "Our list of phases has no other structure of this formula, so none was compared.", "r²SCAN+rVV10 can give a metal moments that are too large, or that the real one lacks, and can choose the wrong order."], "caution": "Some of these results are doubtful; see the notes after them.", "structure": {"cell": {"a": 13.926, "b": 3.925, "c": 17.656, "beta": 107.09}, "sites": [["Ge", "4i", 0.2197, 0, 0.4072], ["Mo", "4i", 0.2265, 0, 0.2594], ["Te", "4i", 0.0772, 0, 0.1119], ["Te", "4i", 0.1323, 0, 0.6507], ["Te", "4i", 0.188, 0, 0.8198], ["Te", "4i", 0.3321, 0, 0.9814], ["Te", "4i", 0.3822, 0, 0.5433], ["Te", "4i", 0.4188, 0, 0.7438]], "relaxed_in": "r²SCAN+rVV10", "before_relaxation": {"source": "a calculated one from the Open Quantum Materials Database", "space_group": "C2/m", "cell": {"a": 14.579, "b": 3.93, "c": 17.83, "beta": 105.89}, "sites": [["Ge", "4i", 0.2224, 0, 0.4079], ["Mo", "4i", 0.2295, 0, 0.2602], ["Te", "4i", 0.0871, 0, 0.1169], ["Te", "4i", 0.1346, 0, 0.6532], ["Te", "4i", 0.1893, 0, 0.8199], ["Te", "4i", 0.3272, 0, 0.9793], ["Te", "4i", 0.3785, 0, 0.5419], ["Te", "4i", 0.4081, 0, 0.7396]]}}, "values": {"formation_energy_eV_per_atom": -0.065, "energy_above_hull_meV_per_atom": 67, "cohesive_energy_eV_per_atom": 3.2, "band_gap_eV": 0.0, "states_at_fermi_level_per_eV_per_atom": 0.4, "unenhanced_sommerfeld_coefficient_mJ_per_K2_per_mol_of_atoms": 0.93, "density_g_per_cm3": 6.73, "volume_Å3_per_atom": 28.83, "magnetic_order": "ferromagnetic", "kind_of_order_is_decided_in_this_method": false, "net_moment_μB_per_formula_unit": 1.05, "formation_energy_with_spin_orbit_eV_per_atom": -0.06, "band_gap_with_spin_orbit_eV": 0.0, "states_at_fermi_level_with_spin_orbit_per_eV_per_atom": 0.37, "dimensions_of_bonding": 2, "is_polar": false, "nearest_neighbours_Å": {"Ge–Mo": 2.64, "Ge–Te": 2.71, "Mo–Te": 2.81, "Te–Te": 2.86}, "neighbours": {"Ge": "1 Mo at 2.64 Å and 7 Te (3 at 2.71 to 2.78 and 4 at 3.22 to 3.41 Å)", "Mo": "1 Ge at 2.64 Å and 7 Te (3 at 2.81, 2 at 2.87 and 2 at 2.90 Å)", "Te1": "1 Mo at 2.81 Å and 4 Te (2 at 3.06 and 2 at 3.20 Å)", "Te2": "1 Te at 2.86 Å, 2 Mo at 2.90 Å and 2 Ge at 3.22 Å", "Te3": "2 Te at 2.86 and 2.97 Å and 2 Mo at 2.87 Å", "Te4": "5 Te (1 at 2.97, 2 at 3.06 and 2 at 3.22 Å)", "Te5": "3 Ge (2 at 2.71 and 1 at 2.78 Å)", "Te6": "2 Mo at 2.81 Å (89° apart), 2 Te at 3.20 Å and 2 Ge at 3.41 Å"}, "shortest_distances_of_other_pairs_Å": {"Ge–Ge": 3.7, "Mo–Mo": 3.93}, "lowest_mixture_of_other_formulas": [{"formula": "MoTe2", "space_group": "P6_3/mmc", "share_of_atoms": 0.375, "formation_energy_eV_per_atom": -0.306, "structure_is_from": "the Materials Project"}, {"formula": "Te", "share_of_atoms": 0.375}, {"formula": "GeTe", "space_group": "R-3m", "share_of_atoms": 0.25, "formation_energy_eV_per_atom": -0.069, "structure_is_from": "Alexandria"}], "energy_above_that_mixture_meV_per_atom": 67}, "notes_on_the_results": {"notes": ["DFT reaches this structure both by itself and after a learned potential has taken the relaxation's first steps. No distortion of lower symmetry was looked for, except any that an order of spins or orbitals brings, so the crystal may be unstable against one.", "Through its 7 Te, Ge shares faces with 2 Ge and 1 Mo, and edges with 2 Ge and 2 Mo. Through its 7 Te, Mo shares faces with 1 Ge and 2 Mo, and edges with 2 Ge.", "The strongest bonds, judged by their lengths, form layers, and the shortest contact between those is Te–Te at 3.91 Å.", "The magnetic order is undecided, since the lowest states are too close to rank with confidence."]}, "run_times": {"relaxation_and_ground_state": ["The learned potential PET-MAD, first guess at the structure, which DFT may not use (16 atoms): 10 s on 4 vCPUs (AMD EPYC).", "r²SCAN+rVV10 single point, 17 runs: from 11 s (16 atoms, 24 k-points, spin-polarised) to 1.9 min (64 atoms, 36 k-points, spin-polarised, light settings) on 16 vCPUs, summing to 11 min.", "r²SCAN+rVV10 relaxation, 4 runs (16 atoms, spin-polarised): from 57 s (40 k-points, 7 steps) to 2.7 min (216 k-points, 6 steps) on 16 vCPUs (Intel Xeon), summing to 8.3 min.", "r²SCAN+rVV10 single point with band energies (16 atoms, 216 k-points, bands at 152 k-points, spin-polarised): 2.0 min on 16 vCPUs (Intel Xeon).", "r²SCAN+rVV10 single point with density of states (16 atoms, 48 k-points, 384-point k-mesh for the density of states, spin-polarised): 46 s on 16 vCPUs (Intel Xeon).", "r²SCAN+rVV10+SOC single point with density of states (16 atoms, 48 k-points, 384-point k-mesh for the density of states): 4.8 min on 16 vCPUs (Intel Xeon).", "Together these used 7.1 vCPU-hours."]}}